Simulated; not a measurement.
{"formula": "RaSnO3", "space_group": "Pm-3m", "property": "refractive index and optical absorption", "method": {"name": "r²SCAN by independent particles, moved to HSE06's gap, without excitons, local fields, phonons or spin–orbit coupling", "program": "dft", "known_error": "In our tests on 54 crystals with direct gaps over 1.2 eV, it missed the refractive index measured below the gap by 3% on average, while Abbe numbers were about a quarter too high, and absorption near the edge was often only half the measured."}, "notes": ["The onsets share the error of HSE06's gap. In our tests on 31 oxides and halides of Zn, Cd, Ga, In, Ge, Sn or Sb, HSE06's gap was nearly always narrower than the measured one, by 0.55 eV on average.", "The remaining notes are on the crystal's structure and ground state.", "Nearly all the compounds of Ra from which the hull is built are copies of like elements' compounds, so a missing competing phase is likelier than usual.", "The gap of an oxide of Zn, Cd, In or tetravalent Sn in r²SCAN is often half the real one."], "caution": "Some of these results are doubtful; see the notes after them.", "values": {"refractive_index_at_long_wavelengths": 2.07, "electronic_permittivity": 4.27, "refractive_index_at_589_nm": 2.2, "abbe_number": null, "onset_of_direct_absorption_at_1_per_μm_eV": 2.24, "onset_above_band_gap_eV": 0.2, "onset_of_direct_absorption_at_10_per_μm_eV": 5.46, "direct_absorption_at_589_nm_per_μm": 0, "efficiency_of_an_ideal_solar_cell_0.5_μm_thick_by_direct_absorption_percent": 15.6}, "structure": {"cell": {"a": 4.181}, "sites": [["Ra", "1a", 0, 0, 0], ["Sn", "1b", 0.5, 0.5, 0.5], ["O", "3c", 0, 0.5, 0.5]], "relaxed_in": "r²SCAN", "starting_structure": "a guess, made by putting other elements into another crystal's structure, with its cell estimated from like compounds, by learned potentials and a fit to DFT's volumes"}, "ground_state": {"method": "r²SCAN", "program": "dft", "energy_above_hull_meV_per_atom": 0, "magnetic_order": "none"}, "notes_on_the_results": {"notes": ["Every transition is moved up by 0.87 eV, which makes the least direct gap 2.23 eV, as in HSE06. The band gap in HSE06 is 2.04 eV, and without phonons nothing is absorbed between the two.", "The transition across r²SCAN's least direct gap, at Γ, is allowed: its Kane energy 2|p|²/m is 5.12 eV, as a mean over polarisations. That is summed over the 3 transitions within about 0.03 eV of the lowest.", "Up to 9 eV, the mean ε₂, smoothed by 0.1 eV, has peaks of 3.4 at 7.4 eV and 4.2 at 8.4 eV.", "The index rises by 0.0569 from 656 to 486 nm, for an Abbe number of 21.1, which doesn't count, since the crystal absorbs at or near those wavelengths.", "Sunlight (AM1.5G) offers 13.7 mA/cm² above the band gap of 2.04 eV, of which a film 500 nm thick on a mirror, with no reflection at its front, absorbs 9.7 by direct transitions. With only the radiative loss of a perfect absorber with that gap, a film's efficiency would be 15.6%.", "Spin–orbit coupling, which is left out, narrows the least direct gap by 0.22 eV, and may move the onsets by as much. The absorption at 589 nm could then be much stronger."]}, "run_times": {"this_property": ["HSE06 single point (5 atoms, 256 k-points): 7 s on 16 vCPUs (Intel Xeon).", "r²SCAN single point with independent-particle optics, 2 runs (5 atoms, 256 k-points): 7 s (1 k-point for the optics, 13 empty bands) and 25 s (22 empty bands, k·p interpolation between the k-points) on 4 vCPUs (Intel Xeon).", "Together these used 4.0 vCPU-minutes."]}}